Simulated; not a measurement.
{"formula": "Zn2V2O7", "space_group": "C2/c", "property": "point defect", "of": {"defect": "V on Zn's site"}, "method": {"name": "r²SCAN supercell at one k-point, searched from several starting structures in PBEsol, relaxed in VASP, given its energies by single points in our DFT code, corrected for its size, and set against HSE06's band edges", "program": "VASP 6.6.1 for the supercells' structures, with our DFT code for their energies, our DFT code for the band edges and the permittivity, and pydefect 0.10.1 for the correction", "known_error": "This sort of defect wasn't checked systematically, but donors' levels deeper than 0.1 eV were 0.4 eV from measured ones on average, and anion vacancies' 0.6 eV; formation energies were 0.5 eV off for Schottky and Frenkel pairs, nearly all in halides, and a like calculation of neutral oxygen vacancies was 0.8 eV off. All those tests but the oxygen vacancies' had VASP's energies for the supercells, and not our DFT code's. The cells weren't relaxed again in our DFT code, which would usually change the energies only slightly. A capture's relaxation and emission peak are more sensitive to that."}, "notes": ["Charges from +3 to −1 were calculated, in a supercell of 88 atoms whose images lie 10.1 Å apart. There, at one mean-value k-point, away from Γ, VASP relaxed 23 defect structures with PBEsol, and then, with r²SCAN, the best at each charge that the defect held. A relaxation stops, often at its first step in the second functional, once it is predicted to gain under 4 meV more in the first or 8 meV in the second, and that gain is counted. One that runs out of steps may have up to 50 meV left. The size correction (after Kumagai and Oba) uses a static permittivity of 8.7 to 10.6 by axis.", "Where V has a partly filled d or f shell, its levels are less sure, since r²SCAN misplaces such a shell.", "The remaining notes are on the crystal's structure and ground state.", "In our tests on thirteen oxides of pentavalent V, the gap in r²SCAN was from 13% narrower than the measured one to 30% wider, and more often wider."], "caution": "Some of these results are doubtful; see the notes after them.", "structure": {"cell": {"a": 7.47, "b": 8.262, "c": 10.1, "beta": 111.62}, "sites": [["Zn", "8f", 0.1773, 0.0744, 0.4791], ["V", "8f", 0.2436, 0.255, 0.7936], ["O", "4e", 0, 0.6879, 0.25], ["O", "8f", 0.1108, 0.096, 0.105], ["O", "8f", 0.2156, 0.2703, 0.3618], ["O", "8f", 0.2169, 0.4163, 0.1143]], "relaxed_in": "r²SCAN", "starting_structure": "a calculated one from the Materials Project"}, "values": {"host_band_gap_eV": 4.04, "stable_charges": [3, 2, 1, 0], "transition_levels": [{"charges": "+3/+2", "above_valence_band_eV": 1.07, "below_conduction_band_eV": 2.97}, {"charges": "+2/+1", "above_valence_band_eV": 2.12, "below_conduction_band_eV": 1.91}, {"charges": "+1/0", "above_valence_band_eV": 3.23, "below_conduction_band_eV": 0.81}], "formation_energy_with_fermi_level_at_valence_band_top_eV": {"+3": -5.55, "+2": -4.49, "+1": -2.37, "0": 0.86}, "formation_energy_with_fermi_level_in_mid_gap_eV": -0.45, "growth_for_these_energies": {"favours_the_defect": "most", "chemical_potentials_from_elements_at_0_K_eV": {"V": -3.39, "Zn": -1.01}, "in_equilibrium_with": ["solid Zn₃V₂O₈ from the Materials Project", "solid V₅O₉"]}, "opposite_growth": {"chemical_potentials_from_elements_at_0_K_eV": {"V": -6.31, "Zn": -2.18}, "in_equilibrium_with": ["O₂ gas at 1000 K and 1 bar", "solid Zn₃V₂O₈ from the Materials Project"], "adds_to_formation_energy_eV": 1.76}, "unpaired_electrons": {"+3": 0, "+2": 1, "+1": 2, "0": 3}, "capture_of_a_carrier": {"charge_before": 1, "captures": "hole", "zero_phonon_line_eV": 2.12, "relaxation_energy_eV": null, "mean_phonon_energy_meV": null, "huang_rhys_factor": null, "classical_barrier_to_nonradiative_capture_eV": null, "emission_peak_if_radiative_eV": null, "emission_width_at_300_K_eV": null}}, "ground_state": {"method": "r²SCAN", "program": "our DFT code", "energy_above_hull_meV_per_atom": 0, "magnetic_order": "none"}, "notes_on_the_results": {"notes": ["Aligned by the mean electrostatic potential, HSE06's valence-band top lies 0.78 eV below r²SCAN's, and its conduction-band bottom 0.50 eV above r²SCAN's, whose gap is 2.76 eV with the supercell's settings. Unless it is said below, a deep level stays put while those edges move, so its depth changes by that edge's shift.", "The formation energies and levels are from single points in our DFT code with r²SCAN, at the same k-point, on the structures that VASP relaxed: the perfect cell's and the defect's at charges of +3, +2, +1, 0 and −1. The elements' energies are our DFT code's too, as the chemical potentials are. The structures, the spins, the orbitals that decide which states count and the relaxation that follows a capture are VASP's. So are r²SCAN's own gap and band edges above.", "At a charge of +3, it has 5 O at 1.75 to 1.93 Å, where Zn had 5 O at 1.94 to 2.09 Å. At a charge of +2, with one unpaired electron and 82% of the atoms' spin on one V, it has 5 O at 1.78 to 2.01 Å, where Zn had 5 O at 1.94 to 2.09 Å. At a charge of +1, with two unpaired electrons and 75% of the atoms' spin on one V, it has 5 O at 1.85 to 2.02 Å, where Zn had 5 O at 1.94 to 2.09 Å. At a charge of 0, with three unpaired electrons and 50% of the atoms' spin on one V, it has 5 O at 1.84 to 2.03 Å, where Zn had 5 O at 1.94 to 2.09 Å.", "At a charge of +1 the defect can capture a hole from the valence-band top, which frees 2.12 eV. The energy that the atoms then give to phonons is too sensitive to the small forces that were left on the initial structure, so it isn't given, and nor is what follows from it. Any error in HSE06's gap passes into these energies. Transitions within V's own d or f shells weren't calculated.", "These numbers aren't settled, and are only for information. With the Fermi level at the valence-band top, the formation energy came out at 5.61 eV at a charge of −1.", "O₂ is taken as no richer than at 1000 K and 1 bar, and all else is at 0 K. With the Fermi level less than 2.37 eV above the valence-band top its energy is below zero, so it would form until it had pushed the Fermi level back.", "The size correction reaches 1.5 eV, so the energy at a charge of +3 is less sure. Only the nearest neighbours are listed, so longer bonds may be left out. In such a compound of V, HSE06's gap may be too wide as well as too narrow, and the levels' depths err with it. The edges' error also passes into the formation energies of charged states, and of those with a shallow or localised carrier."]}, "run_times": {"this_property": ["Our DFT code, r²SCAN single point, 7 runs: from 11 s (22 atoms, 30 k-points) to 2.9 min (88 atoms, 1 k-point, spin-polarised, charged cell) on 4 vCPUs, summing to 11 min.", "Our DFT code, HSE06 single point with band energies (22 atoms, 30 k-points, bands at 2 k-points): 1.9 min on 16 vCPUs (AMD EPYC).", "Our DFT code, r²SCAN single point with band energies (22 atoms, 75 k-points, bands at 4 k-points): 13 s on 4 vCPUs (AMD EPYC).", "Our DFT code, r²SCAN DFPT Γ-point phonons, permittivity and Born charges with their ground state (22 atoms, 48 k-points, further k-points of its own for the field's response): 45 s on 16 vCPUs (AMD EPYC).", "pydefect, finite-size charge corrections, 25 runs: 2 to 3 s each on 4 vCPUs, summing to 57 s.", "Its runs, timed or not, include those on the perfect crystal, and any on an element, but not those behind its hull of competing phases."]}}